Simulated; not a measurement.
{"formula": "Ba2B10O17", "space_group": "P-1", "property": "the gap and the moments in a hybrid functional", "method": {"name": "a hybrid functional, starting from the crystal as relaxed in r²SCAN", "program": "dft", "settings": {"hybrid": "PBE0"}, "run_in": "PBE0", "as_run": ["The DFT code calculated the crystal as relaxed in r²SCAN, with no atom moved, in PBE0, which has 25% exact exchange at every range, with the rest of exchange and correlation from PBE."], "in_general": "Bands and any moments are made self-consistent in the hybrid from the ground state's magnetic order, with atoms held and without spin–orbit coupling. The less a crystal screens, the more exact exchange it needs. In our tests against 125 nonmagnetic solids' measured gaps, HSE06 was mostly nearer where PBE0 gave under 5 eV, which averaged 0.5 too wide. PBE0 was nearer above. Beyond 6.5 eV both fell short. The DFT code gives the levels and the moments, and our own scripts find the band edges among them."}, "notes": ["The DFT code calculated the crystal as relaxed in r²SCAN, with no atom moved, in PBE0, which has 25% exact exchange at every range, with the rest of exchange and correlation from PBE."], "structure": {"cell": {"a": 6.732, "b": 9.926, "c": 10.116, "alpha": 76.09, "beta": 82.74, "gamma": 72.88}, "sites": [["Ba", "2i", 0.2279, 0.4775, 0.2097], ["Ba", "2i", 0.2477, 0.0219, 0.278], ["B", "2i", 0.0142, 0.7686, 0.4742], ["B", "2i", 0.1356, 0.2497, 0.9798], ["B", "2i", 0.2164, 0.7069, 0.8839], ["B", "2i", 0.2365, 0.5045, 0.5308], ["B", "2i", 0.247, 0.1071, 0.6979], ["B", "2i", 0.2698, 0.9905, 0.9532], ["B", "2i", 0.2727, 0.7991, 0.6299], ["B", "2i", 0.3008, 0.3894, 0.7828], ["B", "2i", 0.3577, 0.2436, 0.4765], ["B", "2i", 0.5038, 0.729, 0.0108], ["O", "2i", 0.0509, 0.1337, 0.6602], ["O", "2i", 0.0706, 0.6654, 0.9774], ["O", "2i", 0.1343, 0.0976, 0.0087], ["O", "2i", 0.121, 0.6242, 0.4482], ["O", "2i", 0.1603, 0.3117, 0.8327], ["O", "2i", 0.1564, 0.7767, 0.7538], ["O", "2i", 0.1668, 0.2311, 0.4301], ["O", "2i", 0.1674, 0.8293, 0.5153], ["O", "2i", 0.2491, 0.498, 0.6675], ["O", "2i", 0.2949, 0.2629, 0.0552], ["O", "2i", 0.3216, 0.0087, 0.8155], ["O", "2i", 0.3642, 0.8659, 0.0396], ["O", "2i", 0.3462, 0.3953, 0.4693], ["O", "2i", 0.3976, 0.1577, 0.6145], ["O", "2i", 0.4157, 0.6702, 0.9194], ["O", "2i", 0.4742, 0.8022, 0.6258], ["O", "2i", 0.469, 0.374, 0.8519]], "relaxed_in": "r²SCAN", "starting_structure": "a measured one from the Crystallography Open Database"}, "values": {"band_gap_by_PBE0_in_eV": 8.39}, "notes_on_the_results": {"notes": ["Band gap (PBE0): 8.39 eV, indirect, from the zone-boundary point k = (0.5, 0, 0) to Γ. The least direct gap is 8.48 eV, at Γ. r²SCAN's own gap is 6.47 eV, and its least direct gap is 6.55 eV. Here k is in the reciprocal axes of the conventional cell."]}, "run_times": {"this_calculation": ["PBE0 single point with band energies (58 atoms, 12 k-points, bands at 7 k-points): 42 s on 32 vCPUs (AMD EPYC)."]}}